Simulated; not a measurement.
{"formula": "C10H15N3OS", "space_group": "P-1", "property": "band gap under pressure", "method": {"name": "r²SCAN+rVV10, from cells of slightly less and more volume with the shape and atoms relaxed, at 0 K", "program": "dft", "known_error": "In our tests of r²SCAN on nine mostly stiff crystals without moments, the gap's dE/d ln V was on average 1.0 eV from the measured one and its dE/dP 7 meV per GPa, though a soft crystal's error per GPa can be many times that."}, "notes": ["Its molecules, chains or layers are only weakly bound to one another, so the modulus, and any slope per GPa, is rough.", "The remaining notes are on the crystal's structure and ground state.", "In a crystal of molecules, the gap in r²SCAN+rVV10 was typically 35 to 45% narrower than by G₀W₀ in our tests."], "caution": "Some of these results are doubtful; see the notes after them.", "values": {"gap_slope_with_pressure_meV_per_GPa": -94.3, "gap_slope_with_log_volume_eV": 1.08, "least_direct_gap_slope_with_log_volume_eV": 0.48, "hydrostatic_bulk_modulus_GPa": 11.4}, "structure": {"cell": {"a": 7.457, "b": 8.141, "c": 9.738, "alpha": 87.57, "beta": 68.09, "gamma": 85.12}, "sites": [["C", "2i", 0.0313, 0.2008, 0.0924], ["C", "2i", 0.0541, 0.3443, 0.6514], ["C", "2i", 0.1911, 0.246, 0.3882], ["C", "2i", 0.1836, 0.7578, 0.8193], ["C", "2i", 0.2172, 0.2418, 0.5361], ["C", "2i", 0.2618, 0.6071, 0.8831], ["C", "2i", 0.3191, 0.0272, 0.7263], ["C", "2i", 0.4283, 0.1588, 0.7295], ["C", "2i", 0.4861, 0.8423, 0.1643], ["C", "2i", 0.4858, 0.2869, 0.6166], ["H", "2i", 0.0536, 0.1818, 0.9766], ["H", "2i", 0.0674, 0.4733, 0.6156], ["H", "2i", 0.0877, 0.0896, 0.134], ["H", "2i", 0.0463, 0.2133, 0.4029], ["H", "2i", 0.0883, 0.6911, 0.3384], ["H", "2i", 0.0673, 0.3322, 0.7593], ["H", "2i", 0.1153, 0.3024, 0.0972], ["H", "2i", 0.2093, 0.3714, 0.3433], ["H", "2i", 0.2066, 0.7328, 0.7039], ["H", "2i", 0.1836, 0.5012, 0.8792], ["H", "2i", 0.2414, 0.6275, 0.9982], ["H", "2i", 0.2985, 0.1623, 0.3092], ["H", "2i", 0.3554, 0.8949, 0.8978], ["H", "2i", 0.4157, 0.5771, 0.8211], ["H", "2i", 0.4256, 0.41, 0.4543], ["O", "2i", 0.3881, 0.6192, 0.3883], ["N", "2i", 0.2974, 0.8975, 0.8173], ["N", "2i", 0.4052, 0.2998, 0.5122], ["N", "2i", 0.4166, 0.8451, 0.0756], ["S", "2i", 0.2148, 0.0235, 0.5938]], "relaxed_in": "r²SCAN+rVV10", "starting_structure": "a measured one from the Crystallography Open Database"}, "ground_state": {"method": "r²SCAN+rVV10", "program": "dft", "energy_above_hull_meV_per_atom": 161, "band_gap_eV": 3.31, "magnetic_order": "none"}, "notes_on_the_results": {"notes": ["With 2% less and more volume (steps of 0.02 in ln V), and the shape and atoms relaxed, the pressure changes by +0.25 and −0.21 GPa, which is a bulk modulus of 11.4 GPa. Each 1% of volume changes a by 0.31%, b by 0.31% and c by 0.22%, and the angles too.", "The r²SCAN+rVV10 gap changes by −22 meV when squeezed and by +21 meV when stretched, so dE/d ln V is 1.08 eV and dE/dP is −94.3 meV per GPa.", "The least direct gap changes by −9 meV when squeezed and by +10 meV when stretched, so its dE/d ln V is 0.48 eV and its dE/dP is −42.1 meV per GPa.", "A slope of under 1 eV in the volume is within the method's error, so even its sign is unsure.", "The remaining notes are on the crystal's structure and ground state.", "Its volume ends 7% smaller than in the measured structure from which it began. The calculation leaves out thermal and zero-point expansion."]}, "run_times": {"this_property": ["r²SCAN+rVV10 relaxation in a fixed cell, 11 runs (60 atoms, 80 k-points): from 29 s (1 step) to 2.6 min (9 steps) on 16 vCPUs, summing to 15 min.", "r²SCAN+rVV10 single point with band energies, 3 runs (60 atoms, 3×3×3 k-mesh, bands at 80 k-points): 27 to 41 s each on 16 vCPUs (Intel Xeon), summing to 95 s.", "Together these used 4.5 vCPU-hours."]}}